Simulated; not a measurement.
{"formula": "Mg3VNi2", "space_group": "Fd-3m", "property": "relaxed structure and formation energy", "method": {"name": "r²SCAN", "program": "dft", "known_error": "On magnetic metals in our tests, it missed measured formation enthalpies by 0.08 eV per atom and volumes by 2% on average. Its competing phases and elements may have used any of our builds. Put on one zero, their energies agreed within 0.13 meV per atom in nine of ten, but about one magnetic run in fifty ended in another state."}, "notes": ["A learned potential took the relaxation's first steps, and DFT finished it. No distortion of lower symmetry was looked for, except any that an order of spins or orbitals brings, so the crystal may be unstable against one.", "The hull is built from a list of measured and predicted phases of these elements, in the same method. Most of those were relaxed by a learned potential and then loosely by DFT, which in a few left the potential's cell as it was.", "In our tests the cohesive energies of 22 transition metals missed by 0.4 eV per atom on average, and a compound carries its elements' errors in proportion.", "The formation energy is relative to hcp Mg, bcc V and ferromagnetic fcc Ni.", "Our list of phases has no other structure of this formula, so none was compared.", "r²SCAN can give a metal moments that are too large, or that the real one lacks, and can choose the wrong order."], "caution": "Some of these results are doubtful; see the notes after them.", "structure": {"origin_choice": 2, "cell": {"a": 11.411}, "sites": [["Mg", "48f", 0.4303, 0.125, 0.125], ["V", "16c", 0, 0, 0], ["Ni", "32e", 0.2034, 0.2034, 0.2034]], "relaxed_in": "r²SCAN", "before_relaxation": {"source": "a guess, made by putting other elements into another crystal's structure, and relaxing or resizing it with learned potentials", "space_group": "Fd-3m", "origin_choice": 2, "cell": {"a": 11.384}, "sites": [["Mg", "48f", 0.4289, 0.125, 0.125], ["V", "16c", 0, 0, 0], ["Ni", "32e", 0.2043, 0.2043, 0.2043]]}}, "values": {"formation_energy_eV_per_atom": -0.146, "energy_above_hull_meV_per_atom": 0, "cohesive_energy_eV_per_atom": 3.33, "band_gap_eV": 0.0, "states_at_fermi_level_per_eV_per_atom": 0.29, "unenhanced_sommerfeld_coefficient_mJ_per_K2_per_mol_of_atoms": 0.69, "density_g_per_cm3": 4.31, "volume_Å3_per_atom": 15.48, "magnetic_order": "antiferromagnetic", "kind_of_order_is_decided_in_this_method": true, "net_moment_μB_per_formula_unit": 0.0, "dimensions_of_bonding": 3, "is_polar": false, "nearest_neighbours_Å": {"V–Ni": 2.44, "Mg–Ni": 2.78}, "neighbours": {"Mg": "4 Ni (2 at 2.78 and 2 at 2.88 Å), 2 V at 2.88 Å and 8 Mg (4 at 2.99 and 4 at 3.14 Å)", "V": "6 Ni at 2.44 Å and 6 Mg at 2.88 Å [icosahedron]", "Ni": "3 V at 2.44 Å, 3 Ni at 2.53 Å and 6 Mg (3 at 2.78 and 3 at 2.88 Å) [icosahedron]"}, "lowest_mixture_of_other_formulas": [{"formula": "Mg2Ni", "space_group": "P6_222", "share_of_atoms": 0.75, "formation_energy_eV_per_atom": -0.123, "structure_is_from": "the Materials Project"}, {"formula": "V3Ni2", "space_group": "P2/m", "share_of_atoms": 0.139, "formation_energy_eV_per_atom": -0.192, "structure_is_from": "the Materials Project"}, {"formula": "V3Ni", "space_group": "Pm-3n", "share_of_atoms": 0.111, "formation_energy_eV_per_atom": -0.17, "structure_is_from": "the Materials Project"}], "energy_above_that_mixture_meV_per_atom": -9}, "notes_on_the_results": {"notes": ["The states at the Fermi level are averaged over about 0.1 eV. Its bands overlap so little that this average may be what gives it most of them, so they and the Sommerfeld coefficient are only rough.", "The relaxed crystal is itself among the listed phases, one built by analogy with a form of Mg₃MnNi₂.", "It has no gap, as the valence and conduction bands overlap, by at least 0.09 eV."]}, "run_times": {"relaxation_and_ground_state": ["The learned potential PET-OMat, first guess at the structure, which DFT may not use (24 atoms): 7 s on 4 vCPUs (AMD EPYC).", "r²SCAN single point, 2 runs (24 atoms): 16 s (5×5×5 k-mesh, light settings) and 22 s (3×3×3 k-mesh, spin-polarised) on 4 vCPUs (Intel Xeon).", "r²SCAN single point, 9 runs (spin-polarised): from 13 s (24 atoms, 5×5×5 k-mesh, light settings) to 2.3 min (48 atoms, 64 k-points, light settings) on 16 vCPUs (Intel Xeon), summing to 7.0 min.", "r²SCAN relaxation, 2 runs (24 atoms, 5×5×5 k-mesh, spin-polarised): 30 s (6 steps) and 49 s (5 steps) on 16 vCPUs (Intel Xeon).", "r²SCAN single point with band energies, 3 runs (24 atoms, 6×6×6 k-mesh, spin-polarised): from 58 s (bands at 40 k-points) to 64 s (bands at 95 k-points) on 16 vCPUs (Intel Xeon), summing to 3.0 min.", "Together these used 3.1 vCPU-hours."]}}